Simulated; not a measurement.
{"formula": "Li(O2)4", "space_group": "R-3m", "property": "phonon spectrum", "method": {"name": "harmonic phonons by finite displacements in r²SCAN+rVV10", "program": "The DFT code for the forces and phonopy 4.13 for the interpolation, with our own scripts for the force constants and sums", "known_error": "In our tests on crystals that r²SCAN makes magnetic metals, the highest optical frequency at Γ, without any longitudinal shift, was typically 4% from the measured one and at worst 19% (12 crystals), but it gave a stable ferromagnet (hcp Co) a large imaginary mode in two programs."}, "notes": ["The force constants are from frozen waves at 4 distinct wavevectors, on a superlattice that is at least 9 Å across. The softest waves were calculated again with more k-points.", "The electrons are smeared by 0.15 eV, which weakens any anomaly that comes from the Fermi surface.", "On a superlattice under 10 Å across the displacements may be off by 5% or more, since it has few of the long waves on which they rest.", "The sums over the modes are given whether or not the crystal survives to each temperature, and leave out anharmonicity, thermal expansion, the electrons' part and the spins' part.", "The forces are those of its calculated ferrimagnetic order at 0 K.", "The k-points can move a metal's low modes far: in our tests a denser mesh raised one by half in one metal, and made a large imaginary one real in another.", "The spectrum is that of this magnetic state, and weak moments that the real metal lacks could hide an instability.", "An instability that the Fermi surface causes between the calculated wavevectors could be missed, as could a weak one to a uniform strain.", "The Debye temperature is that of a Debye spectrum with the same mean frequency, and can lie far from the usual one, which rests on the sound waves.", "The dispersion's lines are in the reciprocal axes of the conventional cell, and run from Γ up to the wave that doubles the primitive cell. A point with * is interpolated, which is least sure for the lowest branches, and can make a real mode imaginary. On a superlattice under 10 Å across, a low mode with * can be off by half or more, as one was in our test of HfVGe.", "Wavevectors q are in the reciprocal axes of the conventional cell.", "The remaining notes are on the crystal's structure and ground state.", "r²SCAN+rVV10 can give a metal moments that are too large, or that the real one lacks, and can choose the wrong order."], "caution": "Some of these results are doubtful; see the notes after them.", "values": {"has_imaginary_modes": false, "highest_frequency_cm-1": 1575, "optical_frequencies_at_gamma_cm-1": [78, 94, 94, 136, 140, 140, 157, 158, 158, 191, 191, 192, 236, 236, 285, 285, 303, 332, 332, 401, 1289, 1289, 1473, 1575], "frequencies_at_zone_boundary_cm-1": {"q = (0, 0, 3/2)": [58, 58, 65, 94, 94, 128, 135, 154, 154, 186, 186, 193, 193, 193, 211, 211, 229, 242, 242, 300, 327, 327, 398, 1306, 1306, 1439, 1570], "q = (1/2, 0, 1/2)": [63, 74, 81, 87, 101, 119, 126, 127, 135, 143, 179, 193, 197, 198, 218, 233, 240, 249, 280, 299, 333, 337, 391, 1278, 1370, 1419, 1564], "q = (0, 1/2, 1)": [73, 73, 88, 102, 124, 124, 125, 126, 142, 144, 174, 190, 205, 212, 212, 222, 239, 243, 273, 290, 330, 334, 380, 1303, 1365, 1399, 1563]}, "dispersion_cm-1": {"(ζ, 0, 0)": {"ζ = 0": [0, 0, 0, 78, 94, 94, 136, 140, 140, 157, 158, 158, 191, 191, 192, 236, 236, 285, 285, 303, 332, 332, 401, 1289, 1289, 1473, 1575], "ζ = 3/4*": [63, 75, 75, 99, 106, 117, 127, 140, 143, 148, 178, 194, 194, 198, 212, 235, 236, 245, 262, 299, 329, 332, 392, 1292, 1334, 1433, 1567], "ζ = 3/2": [73, 73, 88, 102, 124, 124, 125, 126, 142, 144, 174, 190, 205, 212, 212, 222, 239, 243, 273, 290, 330, 334, 380, 1303, 1365, 1399, 1563]}, "(ζ, ζ, 0)": {"ζ = 0": [0, 0, 0, 78, 94, 94, 136, 140, 140, 157, 158, 158, 191, 191, 192, 236, 236, 285, 285, 303, 332, 332, 401, 1289, 1289, 1473, 1575], "ζ = 1/3*": [76, 79, 89, 98, 106, 109, 118, 126, 144, 154, 179, 186, 199, 200, 215, 236, 236, 257, 276, 292, 334, 334, 383, 1295, 1377, 1397, 1563], "ζ = 1/2": [73, 73, 88, 102, 124, 124, 125, 126, 142, 144, 174, 190, 205, 212, 212, 222, 239, 243, 273, 290, 330, 334, 380, 1303, 1365, 1399, 1563]}, "(0, 0, ζ)": {"ζ = 0": [0, 0, 0, 78, 94, 94, 136, 140, 140, 157, 158, 158, 191, 191, 192, 236, 236, 285, 285, 303, 332, 332, 401, 1289, 1289, 1473, 1575], "ζ = 3/4*": [45, 45, 72, 98, 98, 99, 140, 140, 144, 160, 160, 182, 193, 193, 193, 233, 233, 265, 265, 302, 329, 329, 400, 1297, 1297, 1457, 1572], "ζ = 3/2": [58, 58, 65, 94, 94, 128, 135, 154, 154, 186, 186, 193, 193, 193, 211, 211, 229, 242, 242, 300, 327, 327, 398, 1306, 1306, 1439, 1570]}}, "density_of_states": {"bin_width_cm-1": 100, "percent_of_modes": [15, 34, 24, 12, 0, 0, 0, 0, 0, 0, 0, 0, 3, 5, 3, 4]}, "mean_frequency_cm-1": 371, "mean_frequency_by_element_cm-1": {"Li": 305, "O": 379}, "debye_temperature_of_the_mean_frequency_K": 712, "widest_gap_cm-1": 877, "branch_groups": [{"branches": 20, "range_cm-1": [0, 303], "kinetic_energy_percent": {"O": 95}}, {"branches": 2, "range_cm-1": [327, 337], "kinetic_energy_percent": {"Li": 60, "O": 40}}, {"branches": 1, "range_cm-1": [380, 401], "kinetic_energy_percent": {"Li": 85, "O": 15}}, {"branches": 3, "range_cm-1": [1278, 1473], "kinetic_energy_percent": {"O": 100}}, {"branches": 1, "range_cm-1": [1563, 1575], "kinetic_energy_percent": {"O": 100}}], "zero_point_energy_meV_per_atom": 69.0, "vibrational_free_energy_meV_per_atom": {"50 K": 69, "100 K": 66, "200 K": 51, "298 K": 28, "600 K": -80, "1000 K": -278}, "vibrational_entropy_J_per_K_mol_atoms": {"50 K": 2.4, "100 K": 8.4, "200 K": 19.0, "298 K": 26.5, "600 K": 41.3, "1000 K": 53.1}, "isochoric_heat_capacity_J_per_K_mol_atoms": {"50 K": 5.3, "100 K": 12.2, "200 K": 17.9, "298 K": 19.8, "600 K": 22.4, "1000 K": 23.7}, "isochoric_specific_heat_at_298_K_J_per_g_K": 1.32, "mean_on_site_force_constant_N_per_m": {"Li": 42, "O": 341}, "rms_displacement_along_one_axis_at_298_K_Å": {"Li": 0.156, "O": 0.166}, "rms_displacement_along_one_axis_at_0_K_Å": {"Li": 0.097, "O": 0.081}, "rms_displacement_by_axis_at_298_K_Å": {"Li": {"c": 0.128, "perpendicular to c": 0.169}, "O": {"c": 0.136, "perpendicular to c": 0.179}}}, "structure": {"cell": {"a": 5.662, "c": 11.282}, "sites": [["Li", "3a", 0, 0, 0], ["O", "6c", 0, 0, 0.4467], ["O", "18h", 0.1653, 0.8347, 0.7784]], "relaxed_in": "r²SCAN+rVV10", "starting_structure": "a calculated one from the Alexandria database"}, "ground_state": {"method": "r²SCAN+rVV10", "program": "dft", "energy_above_hull_meV_per_atom": 43, "magnetic_order": "ferrimagnetic"}, "notes_on_the_results": {"notes": ["The zone's boundary is listed only where a wave doubles the cell. The softest mode there has 100% of its kinetic energy on O, and moves the atoms mostly perpendicular to c. O moves furthest.", "It's calculated as a metal, without LO–TO splitting, so if the real crystal has a gap, the top of each band of modes may be too low.", "The remaining notes are on the crystal's structure and ground state.", "The crystal's relaxation moved far from the starting structure.", "The crystal's relaxation began in space group C2/m with 9 atoms in the primitive cell, and ended within 0.03 Å of the higher symmetry of space group R-3m.", "The crystal's strongest bonds, judged by their lengths, formed chains before its relaxation, and now form a three-dimensional network.", "Learned potentials relaxed some other structures of this formula and put them higher, and DFT didn't calculate them, so one may still be lower.", "The crystal's O₂ or O₃ groups have unpaired electrons, which r²SCAN+rVV10 spreads into a band. The superoxides of K, Rb and Cs are really insulators (Kováčik et al., 2012, arXiv:1206.1423), and this crystal may well be one too."]}, "run_times": {"this_property": ["r²SCAN+rVV10 single point, 47 runs (spin-polarised): from 9 s (9 atoms, 640 k-points) to 3.2 min (18 atoms, 864 k-points) on 16 vCPUs, summing to 53 min.", "phonopy, phonon spectrum and thermal properties from given force constants (9 atoms): 1 s on 4 vCPUs (AMD EPYC).", "phonopy, phonon density of states from given force constants (9 atoms): 1 s on 4 vCPUs (AMD EPYC).", "phonopy, phonon dispersion from given force constants (9 atoms): 2 s on 4 vCPUs (AMD EPYC).", "Together these used 14 vCPU-hours."]}}